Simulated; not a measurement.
{"formula": "Ca3RhBi2", "space_group": "Pnma", "property": "electric field gradients and quadrupole couplings", "method": {"name": "r²SCAN+rVV10", "program": "dft", "known_error": "In our tests on 74 crystals, 83 quadrupole couplings of various elements lay typically 10% from the measured ones, and within 25% four times in five, though small ones can be far off."}, "notes": ["The gradients are for atoms at rest. Vzz is the tensor's principal value of largest size. A coupling is the size of eQVzz/h, for the isotope's tabulated quadrupole moment Q (Stone, IAEA, INDC(NDS)-0833, 2021, and for Bi arXiv:2503.19488). A site's number counts its element's sites in the structure's order. The gradients are calculated with harder PAW data than usual, which can change the gradients at elements other than Bi by about a tenth.", "Spin–orbit coupling is left out, which can move the gradients at and beside Bi. In our tests it moved some heavy elements' by next to nothing, and Bi's in Bi₂Se₃ by over half."], "caution": "Some of these results are doubtful; see the notes after them.", "values": {"sites": {"Ca1": {"Vzz_1e21_V_per_m2": -1.34, "asymmetry": 0.47, "isotope": "43Ca", "quadrupole_coupling_size_MHz": 1.32, "highest_NQR_line_MHz": 0.276}, "Ca2": {"Vzz_1e21_V_per_m2": -2.19, "asymmetry": 0.87, "isotope": "43Ca", "quadrupole_coupling_size_MHz": 2.16, "highest_NQR_line_MHz": 0.426}, "Ca3": {"Vzz_1e21_V_per_m2": 2.19, "asymmetry": 0.27, "isotope": "43Ca", "quadrupole_coupling_size_MHz": 2.16, "highest_NQR_line_MHz": 0.459}, "Rh": {"Vzz_1e21_V_per_m2": 9.2, "asymmetry": 0.57}, "Bi1": {"Vzz_1e21_V_per_m2": -10.5, "asymmetry": 0.78, "Vzz_axis": "at 26° to its shortest bond (to Rh)", "isotope": "209Bi", "quadrupole_coupling_size_MHz": 107, "highest_NQR_line_MHz": 17.0}, "Bi2": {"Vzz_1e21_V_per_m2": 26.6, "asymmetry": 0.91, "Vzz_axis": "along b", "isotope": "209Bi", "quadrupole_coupling_size_MHz": 272, "highest_NQR_line_MHz": 42.1}}}, "structure": {"cell": {"a": 12.564, "b": 4.41, "c": 12.301}, "sites": [["Ca", "4c", 0.0545, 0.25, 0.1252], ["Ca", "4c", 0.2381, 0.25, 0.7887], ["Ca", "4c", 0.3848, 0.25, 0.0417], ["Rh", "4c", 0.1254, 0.25, 0.3656], ["Bi", "4c", 0.3061, 0.25, 0.4897], ["Bi", "4c", 0.4978, 0.25, 0.8047]], "relaxed_in": "r²SCAN+rVV10", "starting_structure": "a calculated one from the Alexandria database"}, "ground_state": {"method": "r²SCAN+rVV10", "program": "dft", "energy_above_hull_meV_per_atom": 40, "magnetic_order": "none"}, "notes_on_the_results": {"notes": ["By Löwdin's projections, Bi1's p orbital along the axis of Vzz holds 1.36 electrons, and the two across it 1.36 each on average; Bi2's p orbital along the axis of Vzz holds 1.21 electrons, and the two across it 1.38 each on average. These counts move charge from anions to cations, so they compare only between sites with like neighbours, and to about 0.03 electron. In our tests an imbalance of under 0.2 electron followed the gradient poorly.", "At Ca1, Ca2, Ca3 and Rh, a coarser mesh of k-points may change the gradient by up to a quarter, or by 0.04 × 10²¹ V/m² where it is small.", "Where the asymmetry is near 1, Vzz's sign and axis say little.", "The remaining notes are on the crystal's structure and ground state.", "Spin–orbit coupling takes the ground state's density of states at the Fermi level from 0.33 to 0.40 per eV per atom."]}, "run_times": {"this_property": ["r²SCAN+rVV10 single point with electric field gradients, 2 runs (24 atoms, 800 eV cutoff): 2.6 min (126 k-points) and 4.4 min (288 k-points) on 16 vCPUs (Intel Xeon).", "r²SCAN+rVV10 single point (24 atoms, 126 k-points): 53 s on 16 vCPUs (Intel Xeon).", "Together these used 2.1 vCPU-hours."]}}